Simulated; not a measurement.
{"material": "amorphous Si₇₅P₁₄Al₁₁ oxide", "family": "silicate glasses and oxynitrides", "design": {"base": "Si", "second": "P", "second_percent": 14, "third": "Al", "third_percent": 11, "fourth": null, "fourth_percent": 0, "nitrogen": 0}, "nominal_atomic_percent": {"Al": 3.65, "O": 66.83, "P": 4.64, "Si": 24.88}, "method": "One cell of this glass, which learned potentials quenched from the melt and DFT then relaxed. One cell's values scatter about the glass's. Springs kept the hot anions from pairing. So fast a quench leaves more disorder than a real glass has, and the composition may really crystallise or unmix. VASP then calculated the cells in r²SCAN+rVV10 at one k-point, without spin. A cell counts as relaxed if no force is over 0.15 eV/Å. A learned potential proposes how the ions follow a strain or a field, and directions in which it slides are pinned. That can leave one cell's modulus a fifth too high. The moduli are Voigt's averages, an upper bound. Neighbours are counted within 1.32 times the cation's usual distance to its three nearest anions, and their means are over the cations. The mean bond length averages each kind of bond's median. The formation energy is from the elements' crystals and molecules, whose runs had their own cutoff and k-meshes, with no correction. The electrons' responses are plain r²SCAN's. The spectrum is of independent electrons on a finer mesh, with the empty bands raised by HSE06's shift. Tauc's line is fitted where α is 30,000 to 200,000 per cm, and no gap is given where it ends well below the cells' lowest transitions. The index is at 633 nm, from ε∞ in a finite field, with that spectrum's dispersion.", "check_against_measurements": {"summary": "Against measurements on dense films and bulk glasses of oxides and oxynitrides, this method's mean error, and its root-mean-square error in a change, were: density 1% low and 5% (45 cases); Young's modulus 18% low and 21% (29 cases); index 1% high and 3% (34 cases); dielectric constant κ 3% low and 37% (76 cases); Tauc gap 13% low and 23% (31 cases, and 1 with no value). Over amorphous materials of all sorts, they were 1% high and 2% for 50 bond lengths, and 1% high and 13% for 53 coordination numbers. No formation energy or thermal conductivity was compared.", "properties": {"density": {"bar": "met", "least_change_taken_as_resolved": "12%"}, "Young's modulus": {"bar": "missed, with an error in a change of 21% (23% among films), against a bar of 11% and 64% for predicting no change", "least_change_taken_as_resolved": "26%"}, "refractive index": {"bar": "missed, with an error in a change of 4.1% among films, against a bar of 3.5% and 19% for predicting no change", "least_change_taken_as_resolved": "7%"}, "dielectric constant κ": {"bar": "missed, with an error in a change of 37% (45% among films), against a bar of 15% and 90% for predicting no change", "least_change_taken_as_resolved": "45%"}, "Tauc gap": {"bar": "missed, with an error in a change of 23%, against a bar of 9% and 39% for predicting no change", "least_change_taken_as_resolved": "26%"}, "mean bond length": {"bar": "missed, with an error in a change of 2.7% among films, against a bar of 2% and 22% for predicting no change", "least_change_taken_as_resolved": "4%"}, "mean coordination number": {"bar": "missed, with an error in a change of 13% (15% among films), against a bar of 10% and 69% for predicting no change", "least_change_taken_as_resolved": "17%"}}}, "atoms_in_the_cell": {"Al": 3, "O": 65, "P": 5, "Si": 24}, "density_g_per_cm3": 2.421, "youngs_modulus_gpa": 82.437, "mean_coordination": 4.031, "mean_bond_length_angstrom": 1.623, "formation_energy_ev_per_atom": -2.887, "static_dielectric_constant": 4.324, "refractive_index": 1.503, "tauc_gap_ev": 7.592, "bulk_modulus_gpa": 48.12, "shear_modulus_gpa": 33.94, "electronic_dielectric_constant": 2.234, "hse06_gap_between_levels_at_gamma_ev": 6.192, "failures": [], "structure_from_the_learned_potential": {"cubic_cell_side_angstrom": 11.014, "positions_angstrom": {"Al": [[10.555, 5.879, 4.234], [10.283, 8.753, 2.434], [10.503, 2.698, 3.607]], "O": [[8.374, 8.171, 2.194], [3.36, 10.994, 5.846], [9.062, 0.524, 10.278], [2.351, 4.476, 9.906], [8.684, 3.106, 10.571], [4.752, 2.453, 2.534], [8.101, 7.194, 6.567], [2.494, 10.791, 3.354], [7.712, 9.603, 0.242], [9.932, 1.213, 4.599], [6.733, 1.441, 9.626], [7.509, 9.179, 7.741], [1.703, 5.599, 1.636], [0.833, 1.921, 2.816], [4.591, 4.824, 7.138], [5.201, 0.422, 4.149], [5.098, 0.187, 7.872], [2.359, 8.777, 5.027], [3.58, 2.223, 9.558], [10.057, 10.002, 1.244], [4.254, 4.998, 2.467], [6.741, 3.986, 1.908], [1.698, 8.435, 9.565], [5.932, 8.228, 1.191], [3.693, 6.997, 0.845], [3.581, 9.599, 1.484], [7.159, 4.842, 6.19], [10.155, 9.72, 3.921], [7.544, 0.672, 7.205], [2.534, 2.739, 0.912], [2.444, 0.377, 8.206], [4.036, 6.909, 5.804], [9.581, 5.268, 6.914], [4.705, 3.893, 0.195], [10.983, 4.239, 4.16], [3.338, 2.57, 6.979], [4.895, 8.813, 4.161], [0.28, 6.724, 5.595], [7.06, 9.896, 5.233], [1.758, 0.25, 1.027], [9.205, 2.89, 2.469], [10.804, 7.241, 8.248], [3.511, 6.749, 8.469], [0.061, 7.091, 0.023], [0.082, 2.324, 0.29], [10.716, 4.388, 9.645], [3.069, 7.047, 3.375], [7.822, 7.109, 9.174], [4.949, 2.987, 5.076], [4.276, 8.764, 10.105], [6.741, 10.015, 2.611], [10.092, 9.178, 9.781], [7.377, 1.543, 1.144], [1.14, 5.158, 7.593], [7.067, 2.118, 3.727], [1.172, 2.65, 8.435], [1.206, 9.008, 2.132], [0.769, 10.827, 5.452], [3.494, 9.119, 7.671], [5.922, 2.674, 7.518], [8.822, 5.969, 4.597], [9.476, 10.324, 6.198], [5.859, 7.286, 7.581], [10.687, 6.917, 2.655], [10.282, 4.801, 1.068]], "P": [[2.186, 10.127, 1.976], [7.262, 8.968, 1.577], [7.352, 7.612, 7.894], [10.295, 10.811, 4.962], [8.342, 5.675, 6.016]], "Si": [[9.307, 10.074, 10.876], [2.611, 1.972, 8.282], [5.469, 2.002, 3.918], [1.095, 4.208, 8.883], [3.289, 3.368, 10.651], [10.161, 3.62, 10.963], [0.132, 7.954, 9.648], [7.956, 1.657, 10.653], [4.523, 6.402, 7.242], [5.135, 3.84, 1.763], [0.193, 6.092, 1.293], [2.228, 10.357, 4.917], [7.66, 2.669, 2.315], [7.878, 10.261, 6.572], [4.748, 3.313, 6.639], [1.252, 1.853, 1.308], [3.654, 10.683, 7.408], [10.988, 6.152, 7.051], [3.63, 7.871, 4.616], [6.316, 1.249, 8.093], [3.192, 8.24, 8.992], [4.389, 8.412, 0.646], [3.163, 6.109, 2.094], [5.956, 10.03, 4.07]]}}, "structure_relaxed_by_dft": {"cubic_cell_side_angstrom": 11.018, "positions_angstrom": {"Al": [[10.556, 5.884, 4.231], [10.289, 8.763, 2.43], [10.512, 2.693, 3.618]], "O": [[8.374, 8.172, 2.169], [3.362, 10.997, 5.848], [9.067, 0.537, 10.27], [2.364, 4.479, 9.898], [8.683, 3.117, 10.575], [4.758, 2.448, 2.518], [8.083, 7.182, 6.559], [2.477, 10.786, 3.356], [7.714, 9.63, 0.243], [9.944, 1.199, 4.593], [6.729, 1.445, 9.63], [7.505, 9.168, 7.73], [1.694, 5.613, 1.644], [0.84, 1.928, 2.822], [4.59, 4.824, 7.131], [5.194, 0.423, 4.144], [5.092, 0.18, 7.885], [2.365, 8.77, 5.031], [3.57, 2.211, 9.558], [10.058, 10.018, 1.245], [4.255, 4.994, 2.444], [6.753, 3.979, 1.91], [1.697, 8.434, 9.577], [5.933, 8.256, 1.182], [3.686, 7.015, 0.861], [3.57, 9.611, 1.483], [7.172, 4.823, 6.191], [10.155, 9.721, 3.92], [7.539, 0.666, 7.211], [2.535, 2.753, 0.911], [2.428, 0.37, 8.203], [4.095, 6.945, 5.826], [9.582, 5.273, 6.915], [4.721, 3.882, 0.18], [10.982, 4.241, 4.165], [3.328, 2.568, 6.981], [4.897, 8.821, 4.141], [0.272, 6.734, 5.594], [7.057, 9.904, 5.233], [1.756, 0.258, 1.032], [9.214, 2.877, 2.479], [10.812, 7.242, 8.254], [3.508, 6.747, 8.479], [0.049, 7.103, 0.03], [0.081, 2.336, 0.292], [10.727, 4.407, 9.656], [3.084, 7.025, 3.401], [7.914, 7.121, 9.167], [4.939, 2.987, 5.068], [4.274, 8.772, 10.107], [6.756, 10.022, 2.612], [10.095, 9.19, 9.782], [7.388, 1.537, 1.142], [1.137, 5.155, 7.588], [7.064, 2.111, 3.729], [1.163, 2.653, 8.447], [1.2, 9.013, 2.119], [0.765, 10.812, 5.456], [3.491, 9.117, 7.672], [5.906, 2.664, 7.51], [8.824, 5.96, 4.602], [9.476, 10.324, 6.194], [5.885, 7.248, 7.665], [10.682, 6.927, 2.662], [10.281, 4.807, 1.078]], "P": [[2.177, 10.134, 1.974], [7.264, 8.982, 1.569], [7.378, 7.605, 7.908], [10.302, 10.805, 4.962], [8.344, 5.67, 6.018]], "Si": [[9.314, 10.092, 10.875], [2.597, 1.966, 8.281], [5.461, 2.002, 3.912], [1.097, 4.215, 8.887], [3.298, 3.365, 10.647], [10.161, 3.634, 10.97], [0.128, 7.961, 9.654], [7.957, 1.665, 10.651], [4.539, 6.401, 7.266], [5.145, 3.837, 1.751], [0.183, 6.103, 1.299], [2.23, 10.353, 4.922], [7.669, 2.659, 2.32], [7.877, 10.261, 6.573], [4.736, 3.312, 6.632], [1.254, 1.863, 1.31], [3.647, 10.683, 7.413], [10.992, 6.158, 7.053], [3.647, 7.872, 4.625], [6.308, 1.246, 8.096], [3.189, 8.243, 8.997], [4.383, 8.427, 0.649], [3.16, 6.11, 2.1], [5.957, 10.039, 4.064]]}}, "run_times": ["melt and quench on the learned potential PET-MAD-S 1.6 (with VASP's single points, to correct its pressure), 6 runs (96 to 100 atoms): 5,030 to 7,304 s each on 4 vCPUs (AMD EPYC).", "r²SCAN+rVV10 relaxation in VASP, 6 runs (96 to 100 atoms): 209 to 1,315 s each on 16 vCPUs (AMD EPYC, Intel Xeon).", "r²SCAN response to a field in VASP, 4 runs (97 to 100 atoms): 619 to 1,180 s each on 16 vCPUs (Intel Xeon).", "r²SCAN+rVV10 force constants in VASP, 4 runs (97 to 100 atoms): 394 to 882 s each on 16 vCPUs (AMD EPYC, Intel Xeon).", "r²SCAN+rVV10 elastic constants in VASP, 6 runs (96 to 100 atoms): 964 to 3,169 s each on 16 vCPUs (AMD EPYC).", "HSE06 levels in VASP, 4 runs (97 to 100 atoms): 166 to 220 s each on 16 vCPUs (AMD EPYC, Intel Xeon).", "r²SCAN optical spectrum in VASP, 4 runs (97 to 100 atoms): 355 to 801 s each on 16 vCPUs (AMD EPYC, Intel Xeon).", "r²SCAN response to a field in VASP (again, by damped steps, as the Born charges had missed their sum rule) (97 atoms): 1,945 s on 16 vCPUs (AMD EPYC)."]}